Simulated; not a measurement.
{"formula": "MoSeS", "space_group": "R3m", "property": "band gap", "method": {"name": "HSE06, without phonons or spin–orbit coupling, but for the values that name the coupling", "program": "dft", "known_error": "In our tests on 150 semiconductors to which it gave 1 to 4 eV, HSE06 missed the measured gap by 0.3 eV on average, and was up to about 1 eV too narrow in ionic ones."}, "notes": ["HSE06's band edges were sought on its k-mesh, at points where the ground state's bands lie at or near their edges, and where its own levels pointed to a narrower gap. So a place that symmetry doesn't fix is usually taken from those bands, and is only rough.", "Coordinates of k are in the reciprocal axes of the conventional cell."], "structure": {"cell": {"a": 3.24, "c": 19.014}, "sites": [["Mo", "3a", 0, 0, 0], ["Se", "3a", 0, 0, 0.4223], ["S", "3a", 0, 0, 0.2534]], "relaxed_in": "r²SCAN+rVV10", "starting_structure": "a calculated one from the Open Quantum Materials Database"}, "values": {"band_gap_eV": 1.37, "gap_type": "indirect", "valence_top_at": "zone-boundary point k = (0, 0, 1.5)", "conduction_bottom_at": "near k = (0.18, 0.18, 0)", "least_direct_gap_eV": 2.02, "least_direct_gap_at": "near k = (0.33, 0.33, 0.5)", "band_gap_with_spin_orbit_eV": 1.35}, "measured": ["Measured on MoSSe (P3m1): band gap 1.96 eV (film, 1 layer, 13 K, scanning tunnelling spectroscopy).", "Measured on MoSSe (P3m1): optical gap 1.68 eV (film, 1 layer, photoluminescence).", "Measured on MoSSe (Janus 1H monolayer, P3m1): optical gap 1.75 eV (monolayer, 77 K, photoluminescence)."], "ground_state": {"method": "r²SCAN+rVV10", "program": "dft", "energy_above_hull_meV_per_atom": 7, "band_gap_eV": 0.93, "magnetic_order": "none"}, "notes_on_the_results": {"notes": ["The gap with spin–orbit coupling is HSE06's, less the 0.02 eV that the coupling takes from the gap in r²SCAN on this structure."]}, "run_times": {"this_property": ["HSE06 single point with band energies (3 atoms, 432 k-points, bands at 4 k-points): 18 s on 16 vCPUs (AMD EPYC).", "HSE06 single point (3 atoms, 432 k-points): 20 s on 16 vCPUs (AMD EPYC).", "r²SCAN single point, 2 runs (3 atoms): 4 s (196 k-points) and 4 s (722 k-points) on 4 vCPUs (AMD EPYC).", "r²SCAN single point with band energies, 2 runs (3 atoms, 196 k-points): 3 s (bands at 37 k-points) and 5 s (bands at 151 k-points) on 4 vCPUs (AMD EPYC).", "r²SCAN+SOC single point with band energies (3 atoms, 196 k-points, with a search for the band edges over many further k-points): 9 s on 4 vCPUs (AMD EPYC).", "Together these used 12 vCPU-minutes.", "Of these, the runs added for a study of the band edges with spin–orbit coupling (methods run: r²SCAN, r²SCAN+SOC) used 1.7 vCPU-minutes.", "A calculation may also rest on runs that weren't added for it."]}}